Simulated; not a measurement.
{"formula": "Co7Pt6", "space_group": "R-3m", "property": "magnetic ground state among collinear orders", "method": {"name": "r²SCAN", "program": "dft", "known_error": "On metals of V to Ni other than oxides and halides in our tests, it told rightly whether a magnet has a net moment or is an antiferromagnet in 82 of 96, made strong magnets' net moments 14% too large on average, and gave moments to 13 of 22 that have no magnetic order. Its competing phases and elements may have used any of our builds. Put on one zero, their energies agreed within 0.13 meV per atom in nine of ten, but about one magnetic run in fifty ended in another state."}, "notes": ["The moments are spins alone, and a site's is that within a sphere whose radius is about 0.4 of its atom's shortest bond.", "A label such as Co1 counts that element's sites, in the structure's order.", "The values with spin–orbit coupling rest on a further run, with no atom moved and the spins started along c. All the others leave it out.", "Moments that are too large can reverse the polarisation's sign, as they do in iron.", "r²SCAN puts the magnetic metals Cr, Fe and Co too low in energy beside many of their compounds, so one that has been made can seem unstable, most of all where that element is among its competing phases.", "In our tests r²SCAN made most magnetic metals' net moments too large, a few by over half. A weak moment can be several times too large, and even a large one may not be real."], "caution": "Some of these results are doubtful; see the notes after them.", "structure": {"cell": {"a": 4.753, "c": 26.028}, "sites": [["Co", "3a", 0, 0, 0], ["Co", "18h", 0.1659, 0.8341, 0.7431], ["Pt", "6c", 0, 0, 0.1644], ["Pt", "6c", 0, 0, 0.347], ["Pt", "6c", 0, 0, 0.4512]], "relaxed_in": "r²SCAN", "starting_structure": "a calculated one from the Alexandria database"}, "values": {"magnetic_order": "ferromagnetic", "kind_of_order_is_decided_in_this_method": true, "net_moment_μB_per_formula_unit": 16.13, "magnetisation_T": 1.11, "site_moments_μB": {"Co1": 2.15, "Co2": 2.13, "Pt1": 0.28, "Pt2": 0.33, "Pt3": 0.4}, "spin_polarisation_at_fermi_level_percent": -69, "with_spin_orbit": {"sizes_of_spin_moments_μB": {"Co": 2.12, "Pt": {"from": 0.26, "to": 0.39}}, "net_spin_moment_μB_per_formula_unit": 15.99}, "without_it_on_the_same_k_points": {"sizes_of_spin_moments_μB": {"Co": 2.13, "Pt": {"from": 0.28, "to": 0.4}}, "net_spin_moment_μB_per_formula_unit": 16.15}, "list_of_orders": [{"order": "parallel spins", "energy_meV_per_magnetic_atom": 0}, {"order": "spins opposed in none of the Co2–Co2 pairs at 2.37 Å, none of the Co1–Co2 pairs at 2.42 Å and all of the Co2–Co2 pairs at 4.70 Å", "energy_meV_per_magnetic_atom": 42}, {"order": "spins opposed in none of the Co2–Co2 pairs at 2.37 Å, half of the Co1–Co2 pairs at 2.42 Å and all of the Co2–Co2 pairs at 4.70 Å", "energy_meV_per_magnetic_atom": 137}]}, "ground_state": {"method": "r²SCAN", "program": "dft", "energy_above_hull_meV_per_atom": 39}, "notes_on_the_results": {"notes": ["By their coarse meshes of k-points, the list's energies can be several meV off.", "The polarisation is averaged over about 0.1 eV, and is negative since it favours the minority spin.", "This is the lowest state found from 14 collinear starts. The list's distances and energies, per Co, are from rougher runs with fewer k-points, on the structure relaxed from parallel spins. With the two compared states relaxed and with the full k-points, the best other state lies 39 meV per Co higher. The list leaves out further states, from +147 up."]}}